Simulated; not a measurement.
{"formula": "TaV3Ru6", "space_group": "P2_1/m", "property": "relaxed structure and formation energy", "method": {"name": "r²SCAN", "program": "dft", "known_error": "On alloys and other crystals with few anions or none in our tests, it missed measured formation enthalpies by 0.05 eV per atom and volumes by 1.5% on average. Its competing phases and elements may have used any of our builds. Put on one zero, their energies agreed within 0.13 meV per atom in nine of ten, but about one magnetic run in fifty ended in another state."}, "notes": ["A learned potential took the relaxation's first steps, and DFT finished it. No distortion of lower symmetry was looked for, except any that an order of spins or orbitals brings, so the crystal may be unstable against one.", "The values with spin–orbit coupling rest on a further run, with no atom moved. All the others leave it out.", "The hull is built from a list of measured and predicted phases of these elements, in the same method. Most of those were relaxed by a learned potential and then loosely by DFT, which in a few left the potential's cell as it was.", "In our tests the cohesive energies of 22 transition metals missed by 0.4 eV per atom on average, and a compound carries its elements' errors in proportion.", "The states at the Fermi level are averaged over about 0.1 eV.", "A label such as V1 counts that element's sites, in the structure's order.", "The formation energy is relative to bcc Ta, bcc V and hcp Ru.", "Our list of phases has no other structure of this formula, so none was compared."], "structure": {"cell": {"a": 7.781, "b": 4.077, "c": 8.863, "beta": 97.71}, "sites": [["Ta", "2e", 0.0532, 0.25, 0.3861], ["V", "2e", 0.2442, 0.25, 0.0461], ["V", "2e", 0.4417, 0.25, 0.6049], ["V", "2e", 0.6518, 0.25, 0.1772], ["Ru", "2e", 0.1882, 0.25, 0.7381], ["Ru", "2e", 0.3844, 0.25, 0.3185], ["Ru", "2e", 0.5429, 0.25, 0.8964], ["Ru", "2e", 0.7327, 0.25, 0.4819], ["Ru", "2e", 0.854, 0.25, 0.7784], ["Ru", "2e", 0.9257, 0.25, 0.0784]], "relaxed_in": "r²SCAN", "before_relaxation": {"source": "a calculated one from the Alexandria database", "space_group": "P2_1/m", "cell": {"a": 7.915, "b": 4.072, "c": 8.906, "beta": 96.89}, "sites": [["Ta", "2e", 0.056, 0.25, 0.3865], ["V", "2e", 0.2493, 0.25, 0.0467], ["V", "2e", 0.4377, 0.25, 0.6037], ["V", "2e", 0.6592, 0.25, 0.1737], ["Ru", "2e", 0.1805, 0.25, 0.7337], ["Ru", "2e", 0.3879, 0.25, 0.3177], ["Ru", "2e", 0.5347, 0.25, 0.894], ["Ru", "2e", 0.7344, 0.25, 0.4835], ["Ru", "2e", 0.8458, 0.25, 0.7835], ["Ru", "2e", 0.9357, 0.25, 0.0818]]}}, "values": {"formation_energy_eV_per_atom": -0.292, "energy_above_hull_meV_per_atom": 43, "cohesive_energy_eV_per_atom": 6.27, "band_gap_eV": 0.0, "states_at_fermi_level_per_eV_per_atom": 0.54, "unenhanced_sommerfeld_coefficient_mJ_per_K2_per_mol_of_atoms": 1.28, "density_g_per_cm3": 11.21, "volume_Å3_per_atom": 13.93, "magnetic_order": "none", "formation_energy_with_spin_orbit_eV_per_atom": -0.293, "band_gap_with_spin_orbit_eV": 0.0, "states_at_fermi_level_with_spin_orbit_per_eV_per_atom": 0.55, "dimensions_of_bonding": 3, "is_polar": false, "nearest_neighbours_Å": {"V–Ru": 2.41, "Ru–Ru": 2.64, "Ta–Ru": 2.66}, "neighbours": {"Ta": "10 Ru at 2.66 to 3.16 Å, 2 Ta at 3.06 Å and 2 V at 3.37 and 3.41 Å", "V1": "10 Ru at 2.51 to 2.83 Å and 3 V (2 at 3.03 and 1 at 3.23 Å)", "V2": "8 Ru at 2.43 to 2.64 Å, 4 V (2 at 2.96 and 2 at 2.98 Å) and 1 Ta at 3.37 Å", "V3": "8 Ru at 2.41 to 2.69 Å, 5 V (2 at 2.96, 2 at 3.03 and 1 at 3.23 Å) and 1 Ta at 3.41 Å", "Ru1": "4 V (1 at 2.43, 2 at 2.45 and 1 at 2.71 Å), 6 Ru at 2.67 to 2.94 Å and 3 Ta (2 at 2.89 and 1 at 3.16 Å)", "Ru2": "5 V at 2.49 to 2.57 Å, 1 Ta at 2.72 Å and 7 Ru (2 at 2.81, 3 at 2.90 and 2 at 2.92 Å)", "Ru3": "7 V at 2.52 to 2.83 Å and 7 Ru at 2.76 to 3.19 Å", "Ru4": "4 V (2 at 2.51, 1 at 2.64 and 1 at 2.69 Å), 6 Ru at 2.67 to 2.94 Å and 3 Ta (1 at 2.74 and 2 at 2.79 Å)", "Ru5": "8 Ru at 2.64 to 2.85 Å, 2 Ta at 2.66 Å and 2 V at 2.73 Å [cuboctahedron]", "Ru6": "4 V (1 at 2.41, 1 at 2.53 and 2 at 2.59 Å), 8 Ru at 2.64 to 3.19 Å and 1 Ta at 2.77 Å"}, "lowest_mixture_of_other_formulas": [{"formula": "V3Ru5", "space_group": "Pbam", "share_of_atoms": 0.5, "formation_energy_eV_per_atom": -0.29, "structure_is_by_analogy": true}, {"formula": "Ta2VRu5", "space_group": "Pbam", "share_of_atoms": 0.4, "formation_energy_eV_per_atom": -0.384, "structure_is_by_analogy": true}, {"formula": "V5Ru3", "space_group": "Cmmm", "share_of_atoms": 0.1, "formation_energy_eV_per_atom": -0.367, "structure_is_from": "Alexandria"}], "energy_above_that_mixture_meV_per_atom": 43}, "notes_on_the_results": {"notes": ["No lower state came from starting with parallel or opposed spins."]}, "run_times": {"relaxation_and_ground_state": ["The learned potential PET-OMat, first guess at the structure, which DFT may not use (20 atoms): 7 s on 4 vCPUs (Intel Xeon).", "r²SCAN single point (20 atoms, 36 k-points, spin-polarised): 59 s on 4 vCPUs (Intel Xeon).", "r²SCAN single point, 12 runs: from 10 s (20 atoms, 144 k-points, light settings) to 2.2 min (40 atoms, 72 k-points, spin-polarised, light settings) on 16 vCPUs (Intel Xeon), summing to 11 min.", "r²SCAN relaxation, 2 runs (20 atoms): 60 s (320 k-points, 4 steps) and 64 s (140 k-points, 10 steps) on 16 vCPUs (Intel Xeon).", "r²SCAN single point with band energies (20 atoms, 150 k-points, bands at 251 k-points): 37 s on 16 vCPUs (Intel Xeon).", "r²SCAN single point with density of states (20 atoms, 72 k-points, 576-point k-mesh for the density of states): 17 s on 16 vCPUs (AMD EPYC).", "r²SCAN+SOC single point with density of states (20 atoms, 72 k-points, 576-point k-mesh for the density of states): 2.1 min on 16 vCPUs (Intel Xeon).", "Together these used 4.3 vCPU-hours."]}}